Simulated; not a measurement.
{"formula": "Zr2Te4O11Br2", "space_group": "P-1", "property": "band gap under pressure", "method": {"name": "r²SCAN+rVV10, from cells of slightly less and more volume with the shape and atoms relaxed, at 0 K", "program": "dft", "known_error": "In our tests of r²SCAN on nine mostly stiff crystals without moments, the gap's dE/d ln V was on average 1.0 eV from the measured one and its dE/dP 7 meV per GPa, though a soft crystal's error per GPa can be many times that."}, "notes": ["Its molecules, chains or layers are only weakly bound to one another, so the modulus, and any slope per GPa, is rough.", "The slopes leave out spin–orbit coupling, which can change them.", "The remaining notes are on the crystal's structure and ground state.", "The gap in r²SCAN+rVV10 is typically 20 to 30% too narrow, by our tests."], "structure": {"cell": {"a": 7.818, "b": 9.487, "c": 10.542, "alpha": 112.05, "beta": 106.34, "gamma": 99.6}, "sites": [["Zr", "2i", 0.1138, 0.3891, 0.3799], ["Zr", "2i", 0.3746, 0.111, 0.1085], ["Te", "2i", 0.0211, 0.2692, 0.0084], ["Te", "2i", 0.2307, 0.0264, 0.7455], ["Te", "2i", 0.2464, 0.4998, 0.7812], ["Te", "2i", 0.4933, 0.7714, 0.4806], ["Br", "2i", 0.1035, 0.876, 0.3671], ["Br", "2i", 0.3691, 0.617, 0.1127], ["O", "2i", 0.0642, 0.606, 0.8254], ["O", "2i", 0.0757, 0.8264, 0.6831], ["O", "2i", 0.104, 0.4884, 0.5956], ["O", "2i", 0.167, 0.9139, 0.0497], ["O", "2i", 0.1838, 0.1387, 0.9227], ["O", "2i", 0.1859, 0.2606, 0.179], ["O", "2i", 0.2976, 0.591, 0.4209], ["O", "2i", 0.3183, 0.3258, 0.504], ["O", "2i", 0.4198, 0.012, 0.897], ["O", "2i", 0.4366, 0.6753, 0.8299], ["O", "2i", 0.4841, 0.1336, 0.3227]], "relaxed_in": "r²SCAN+rVV10", "starting_structure": "a measured one from the Crystallography Open Database"}, "values": {"gap_slope_with_pressure_meV_per_GPa": -44.8, "gap_slope_with_log_volume_eV": 1.34, "least_direct_gap_slope_with_log_volume_eV": 1.65, "hydrostatic_bulk_modulus_GPa": 29.8}, "ground_state": {"method": "r²SCAN+rVV10", "program": "dft", "energy_above_hull_meV_per_atom": 0, "band_gap_eV": 3.01, "band_gap_with_spin_orbit_eV": 2.94, "magnetic_order": "none"}, "notes_on_the_results": {"notes": ["With 2% less and more volume (steps of 0.02 in ln V), and the shape and atoms relaxed, the pressure changes by +0.65 and −0.54 GPa, which is a bulk modulus of 29.8 GPa. Each 1% of volume changes a by 0.12%, b by 0.71% and c by 0.47%, and the angles too.", "The r²SCAN+rVV10 gap changes by −25 meV when squeezed and by +29 meV when stretched, so dE/d ln V is 1.34 eV and dE/dP is −44.8 meV per GPa.", "The least direct gap changes by −32 meV when squeezed and by +34 meV when stretched, so its dE/d ln V is 1.65 eV and its dE/dP is −55.5 meV per GPa."]}, "run_times": {"this_property": ["r²SCAN+rVV10 relaxation in a fixed cell, 11 runs (38 atoms, 80 k-points): from 57 s (1 step) to 5.5 min (7 steps) on 16 vCPUs (Intel Xeon), summing to 37 min.", "r²SCAN+rVV10 single point with band energies, 3 runs (38 atoms, 18 k-points): from 38 s (bands at 66 k-points) to 46 s (bands at 67 k-points) on 16 vCPUs (Intel Xeon), summing to 2.1 min.", "Together these used 11 vCPU-hours."]}}